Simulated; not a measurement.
{"formula": "Ba8Bi4O17", "space_group": "P1", "property": "orbital make-up of the electronic states", "method": {"name": "r²SCAN, with Löwdin's projections of the states", "program": "our DFT code", "known_error": "In our tests on 61 crystals, our DFT code and VASP agreed within 0.05 eV on a centre and 1 point on a share nine times in ten, but another choice of orbitals often changes a share by 10 to 60% of itself, and typically moves a centre by 0.1 eV, or by 0.3 for an early metal's d and 0.7 for a metal's p."}, "notes": ["Our DFT code projects the states on free atoms' orbitals, made orthogonal by Löwdin's method, and our own script averages over energy, so counts and shares are approximate.", "A shell's centre is the mean energy of the middle 80% of its filled states, over all its element's atoms, and its marks are the means around their 10% and 90% points. Its count includes its share of the bonds, so a formally empty shell has one too.", "What a shell has below the lowest energy that is counted, as in the 2s bands of N, O and F, is left out, so its count can be short.", "Energies are from the valence-band top, and states are counted down to −12 eV, or −17 for Ba 5p and Bi 6s. A shell may have gaps between its marks, so its centre is a mean and needn't be a level. Weight in a distant band can pull a mark far out, and the centre too.", "The shares of the highest filled and the lowest empty state are means over any states that are degenerate with them. Those within 0.3 eV can differ, since a flatter band nearby can outweigh that state.", "The rest of the states lies in shells that aren't named, such as most elements' outer s, or in no orbital, as between the atoms. Most metals' empty p shells aren't projected on, so their neighbours' counts and shares take in part of that weight.", "The empty d shell of Ba is projected on for the shares, and not for the counts.", "The d shell of Ba is wide enough to take in part of the neighbours' states, so its weight in the filled states can be too high.", "These states are calculated without spin–orbit coupling, which would split Ba 5p and Bi 6p.", "The remaining notes are on the crystal's structure and ground state.", "The gap in r²SCAN is typically 20 to 30% too narrow, by our tests."], "structure": {"cell": {"a": 6.281, "b": 6.312, "c": 14.055, "alpha": 102.6, "beta": 102.38, "gamma": 90.25}, "sites": [["Ba", "1a", 0, 0, 0], ["Ba", "1a", 0.0845, 0.6147, 0.1698], ["Ba", "1a", 0.1819, 0.2287, 0.321], ["Ba", "1a", 0.3598, 0.3812, 0.6905], ["Ba", "1a", 0.5073, 0.495, 0.0008], ["Ba", "1a", 0.6472, 0.7251, 0.3207], ["Ba", "1a", 0.7621, 0.3086, 0.4933], ["Ba", "1a", 0.8612, 0.9127, 0.6879], ["Bi", "1a", 0.2684, 0.805, 0.5044], ["Bi", "1a", 0.428, 0.9435, 0.8431], ["Bi", "1a", 0.5946, 0.1034, 0.1624], ["Bi", "1a", 0.9259, 0.4489, 0.8368], ["O", "1a", -0.0025, 0.5995, 0.4333], ["O", "1a", 0.0754, 0.0514, 0.5573], ["O", "1a", 0.0698, 0.5409, 0.987], ["O", "1a", 0.13, 0.6917, 0.8062], ["O", "1a", 0.1727, 0.2149, 0.8156], ["O", "1a", 0.3296, 0.9337, 0.1832], ["O", "1a", 0.4195, 0.3858, 0.1864], ["O", "1a", 0.4231, 0.7881, 0.6467], ["O", "1a", 0.4311, 0.0451, -0.0017], ["O", "1a", 0.4246, 0.0112, 0.4426], ["O", "1a", 0.4478, 0.5578, 0.4385], ["O", "1a", 0.6736, 0.6756, 0.8588], ["O", "1a", 0.7157, 0.1924, 0.8548], ["O", "1a", 0.7522, 0.8179, 0.1253], ["O", "1a", 0.7617, 0.1308, 0.3125], ["O", "1a", 0.783, 0.3551, 0.6841], ["O", "1a", 0.8417, 0.2823, 0.1337]], "relaxed_in": "r²SCAN", "starting_structure": "a calculated one from the Alexandria database"}, "values": {"filled_shells": {"Ba 5p": {"electrons_per_atom": 5.9, "centre_eV": -11.53, "lower_mark_eV": -12.0, "upper_mark_eV": -10.4}, "Bi 6s": {"electrons_per_atom": 1.2, "centre_eV": -9.07, "lower_mark_eV": -10.8, "upper_mark_eV": -5.0}, "Bi 6p": {"electrons_per_atom": 1.2, "centre_eV": -4.12, "lower_mark_eV": -5.7, "upper_mark_eV": -2.7}, "O 2p": {"electrons_per_atom": 5.2, "centre_eV": -2.24, "lower_mark_eV": -4.9, "upper_mark_eV": -1.2}}, "shares_within_0.3_eV_of_the_valence_band_top_percent": {"O 2p": 74, "Bi 6s": 18, "Bi 6p": 3, "Ba 5d": 1, "the rest": 3}, "shares_within_0.3_eV_of_the_conduction_band_bottom_percent": {"O 2p": 49, "Bi 6s": 25, "Bi 6p": 12, "Ba 5d": 5, "the rest": 10}, "shares_of_the_highest_filled_state_percent": {"O 2p": 75, "Bi 6s": 19, "Bi 6p": 2, "Ba 5d": 1, "the rest": 3}, "shares_of_the_lowest_empty_state_percent": {"O 2p": 48, "Bi 6s": 24, "Bi 6p": 13, "Ba 5d": 5, "the rest": 9}}, "ground_state": {"method": "r²SCAN", "program": "our DFT code", "energy_above_hull_meV_per_atom": 12, "magnetic_order": "none"}, "notes_on_the_results": {"notes": ["The highest energy at which Ba 5p holds most of the states is −10.79 eV, and the next band begins 0.20 eV above that."]}, "run_times": {"this_property": ["Our DFT code, r²SCAN single point with density of states, 2 runs (29 atoms, 48 k-points, 405-point k-mesh for the density of states): 3.7 to 4.4 min each on 16 vCPUs (AMD EPYC).", "Of these, the runs added for the analysis of the shells (methods run: r²SCAN) used 59 vCPU-minutes.", "Of these, the runs added for the analysis of the band edges (methods run: r²SCAN) used 70 vCPU-minutes.", "A calculation may also rest on runs that weren't added for it."]}}